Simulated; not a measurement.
{"formula": "Na2UGeSe4", "space_group": "P2/m", "property": "refractive index and optical absorption", "method": {"name": "r²SCAN+rVV10 by independent particles, moved to HSE06's gap, without excitons, local fields, phonons or spin–orbit coupling", "program": "dft", "known_error": "We have no test on magnets, and in our tests on 54 other crystals with direct gaps over 1.2 eV, it missed the refractive index measured below the gap by 3% on average."}, "notes": ["Spin–orbit coupling, which is left out, splits a partly filled f shell, and may change the gap and this spectrum markedly.", "The onsets share the error of HSE06's gap. We have no test on such magnets, and in our tests on four magnetic dioxides of actinides HSE06 missed the measured gap by 0.3 eV on average.", "The remaining notes are on the crystal's structure and ground state.", "A partly filled 5f shell has several states in r²SCAN, and a calculation can end in one that is up to 0.1 eV per atom above the lowest, with another gap and another ranking of the magnetic orders.", "The ground state's moments on uranium are the spins alone, without the orbital moments that spin–orbit coupling brings. The real moments on uranium, and their order, may be quite different, or they may vanish.", "r²SCAN puts the filled 5f levels of uranium too high and the empty ones too low, so the real gap may be much wider than r²SCAN's.", "r²SCAN+rVV10 can choose the wrong magnetic order, or give one to a crystal that really has none."], "caution": "Some of these results are doubtful; see the notes after them.", "structure": {"cell": {"a": 7.139, "b": 4.147, "c": 7.132, "beta": 109}, "sites": [["Na", "1a", 0, 0, 0], ["Na", "1e", 0.5, 0.5, 0], ["U", "1f", 0, 0.5, 0.5], ["Ge", "1g", 0.5, 0, 0.5], ["Se", "2m", 0.2456, 0, 0.7314], ["Se", "2n", 0.2535, 0.5, 0.2745]], "relaxed_in": "r²SCAN+rVV10", "starting_structure": "a calculated one from the Alexandria database"}, "values": {"refractive_index_at_long_wavelengths": 2.66, "electronic_permittivity": 7.09, "refractive_index_at_589_nm": 2.99, "refractive_index_at_589_nm_by_polarisation": {"nearly perpendicular to the ab plane": 2.65, "at 4° from a": 3.05, "along b": 3.25}, "birefringence_at_long_wavelengths": 0.328, "birefringence_at_589_nm": 0.605, "abbe_number": null, "onset_of_direct_absorption_at_1_per_μm_eV": 2.13, "onset_above_band_gap_eV": 0.32, "onset_of_direct_absorption_at_10_per_μm_eV": 2.44, "direct_absorption_at_589_nm_per_μm": 0.92, "efficiency_of_an_ideal_solar_cell_0.5_μm_thick_by_direct_absorption_percent": 17.4}, "ground_state": {"method": "r²SCAN+rVV10", "program": "dft", "energy_above_hull_meV_per_atom": 38, "magnetic_order": "antiferromagnetic"}, "notes_on_the_results": {"notes": ["Every transition is moved up by 1.05 eV, which makes the least direct gap 1.82 eV, as in HSE06. That is also its band gap, to within 0.02 eV.", "The transition across r²SCAN+rVV10's least direct gap is forbidden or nearly so: its Kane energy 2|p|²/m is under 0.01 eV. The first transition at that point whose mean Kane energy is 1 eV or more lies 2.53 eV higher.", "Direct absorption that is under 1 per μm, but can still matter in a thick piece, begins at the least direct gap of 1.82 eV.", "Some polarisation reaches 1 per μm at 2.02 eV, and each has done so by 2.44 eV. But they don't all reach it at once until 2.67 eV.", "Up to 9 eV, the mean ε₂, smoothed by 0.1 eV, has peaks of 2.9 at 2.5 eV, 14 at 4.5 eV and 5.3 at 8.6 eV.", "Light of 589 nm lies above the direct gap, so the index there is the real part of a complex one, which we haven't tested and which can change fast with the wavelength. The mean index doesn't rise from 656 nm to 486, where it is 2.89 and 2.77, so it has no Abbe number.", "Sunlight (AM1.5G) offers 19.4 mA/cm² above the band gap of 1.81 eV, of which a film 500 nm thick on a mirror, with no reflection at its front, absorbs 12.6. With only the radiative loss of a perfect absorber with that gap, a film's efficiency would be 17.4%. That is as uncertain as the absorption near the edge.", "The shift exceeds the gap that it corrects, so the strength of the absorption near the edge is uncertain. Where that absorption is strong, the index is uncertain too, even at long wavelengths. In a magnet one shift for all transitions is crude, and those within an ion's own shell, which colour many such crystals, are missing. With uranium, spin–orbit coupling could lower the edge by anything from almost nothing to about 1.2 eV, and no value from this spectrum is corrected for that. If p, d or f levels of uranium form a band edge, spin–orbit coupling mixes them, which can brighten a weak or forbidden transition, though not one that parity forbids, and can shrink the spread between polarisations. r²SCAN+rVV10 misplaces the f levels of uranium, so the transitions from or to them are unreliable."]}, "run_times": {"this_property": ["HSE06 single point with band energies, 2 runs (16 atoms, 18 k-points, bands at 6 k-points, spin-polarised): 12 to 19 min each on 16 vCPUs.", "PBEsol+U single point, 2 runs (16 atoms, 6 k-points, spin-polarised): 23 to 61 s each on 4 vCPUs (Intel Xeon).", "PBEsol+U search for the lowest filling of the orbitals (16 atoms, 6 k-points, spin-polarised, light settings): 5.0 min on 4 vCPUs (Intel Xeon).", "r²SCAN+rVV10 single point with independent-particle optics, 2 runs (16 atoms, 120 k-points, spin-polarised): 1.7 min (1 k-point for the optics, 49 empty bands) and 15 min (97 empty bands, k·p interpolation between the k-points) on 16 vCPUs (Intel Xeon).", "Together these used 13 vCPU-hours."]}}